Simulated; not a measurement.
{"formula": "Sr2CaPt4In3", "space_group": "P-4m2", "property": "electric field gradients and quadrupole couplings", "method": {"name": "r²SCAN", "program": "dft", "known_error": "These runs use's own PAW data, which differ from the ground state's."}, "notes": ["The gradients are for atoms at rest. Vzz is the tensor's principal value of largest size. A coupling is the size of eQVzz/h, for the isotope's tabulated quadrupole moment Q (Stone, IAEA, INDC(NDS)-0833, 2021). A site's number counts its element's sites in the structure's order.", "Spin–orbit coupling is left out, which can move the gradients at and beside Pt and In. In our tests it moved some heavy elements' by next to nothing, and Bi's in Bi₂Se₃ by over half."], "caution": "Some of these results are doubtful; see the notes after them.", "values": {"sites": {"Sr": {"Vzz_1e21_V_per_m2": 1.41, "asymmetry": 0.89, "isotope": "87Sr", "quadrupole_coupling_size_MHz": 10.4, "highest_NQR_line_MHz": 1.61}, "Ca": {"Vzz_1e21_V_per_m2": 2.49, "asymmetry": 0.0, "isotope": "43Ca", "quadrupole_coupling_size_MHz": 2.46, "highest_NQR_line_MHz": 0.527}, "Pt1": {"Vzz_1e21_V_per_m2": 11.7, "asymmetry": 0.0, "Vzz_axis": "along c"}, "Pt2": {"Vzz_1e21_V_per_m2": 9.03, "asymmetry": 0.0, "Vzz_axis": "along c"}, "Pt3": {"Vzz_1e21_V_per_m2": 27.4, "asymmetry": 0.45, "Vzz_axis": "at right angles to c"}, "In1": {"Vzz_1e21_V_per_m2": 1.53, "asymmetry": 0.0, "isotope": "115In", "quadrupole_coupling_size_MHz": 28.6, "highest_NQR_line_MHz": 4.76}, "In2": {"Vzz_1e21_V_per_m2": -4.92, "asymmetry": 0.18, "isotope": "115In", "quadrupole_coupling_size_MHz": 91.8, "highest_NQR_line_MHz": 15.3}}}, "structure": {"cell": {"a": 4.629, "c": 11.286}, "sites": [["Sr", "2g", 0, 0.5, 0.2743], ["Ca", "1a", 0, 0, 0], ["Pt", "1c", 0.5, 0.5, 0.5], ["Pt", "1d", 0, 0, 0.5], ["Pt", "2g", 0, 0.5, 0.856], ["In", "1b", 0.5, 0.5, 0], ["In", "2g", 0, 0.5, 0.6201]], "relaxed_in": "r²SCAN", "starting_structure": "a calculated one from the Alexandria database"}, "ground_state": {"method": "r²SCAN", "program": "dft", "energy_above_hull_meV_per_atom": 86, "magnetic_order": "none"}, "notes_on_the_results": {"notes": ["By Löwdin's projections in the DFT code, Pt1's d orbitals hold 9.15 electrons, and dxy + dx²−y² − (dxz + dyz)/2 − dz² is −0.06, with z along the axis of Vzz; Pt2's d orbitals hold 9.15 electrons, and dxy + dx²−y² − (dxz + dyz)/2 − dz² is −0.04, with z along the axis of Vzz; Pt3's d orbitals hold 9.18 electrons, and dxy + dx²−y² − (dxz + dyz)/2 − dz² is −0.08, with z along the axis of Vzz. These counts move charge from anions to cations, so they compare only between sites with like neighbours, and to about 0.03 electron. A positive imbalance makes Vzz more positive, but uneven p orbitals, which aren't counted, often outweigh it.", "The gradient at Pt1, Pt2 and Pt3 is what is left of large parts that cancel.", "At Sr, Ca, In1 and In2, a coarser mesh of k-points may change the gradient by up to a quarter, or by 0.04 × 10²¹ V/m² where it is small.", "We haven't compared a gradient at Pt1, Pt2 and Pt3 with measurement, so the known error doesn't cover it.", "Where the asymmetry is near 1, Vzz's sign and axis say little."]}, "run_times": {"this_property": ["r²SCAN single point with electric field gradients (10 atoms, 1,620 k-points): 98 s on 4 vCPUs (Intel Xeon).", "r²SCAN single point with electric field gradients on a coarser k-mesh as a check (10 atoms, 768 k-points): 58 s on 4 vCPUs (Intel Xeon).", "r²SCAN single point (10 atoms, 384 k-points): 54 s on 4 vCPUs (AMD EPYC).", "Together these used 14 vCPU-minutes."]}}